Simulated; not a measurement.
{"formula": "Sr2BiFeO6", "space_group": "I4/m", "property": "orbital make-up of the electronic states", "method": {"name": "r²SCAN+U (U = 2.5 eV on Fe), with Löwdin's projections of the states", "program": "our DFT code", "known_error": "In our tests on eleven compounds of Cr to Ni, VASP's U, which acts on other orbitals than our DFT code's, gave the d states 1 to 9 points more of the valence edge, in one made the lowest empty state another band's, and moved the d states' centre up by up to 0.4 eV and the anion's p down by up to 0.6 in the five where those were compared, while another choice of orbitals often changes a share by 10 to 60% of itself."}, "notes": ["Our DFT code projects the states on free atoms' orbitals, made orthogonal by Löwdin's method, and our own script averages over energy, so counts and shares are approximate.", "A shell's centre is the mean energy of the middle 80% of its filled states, over all its element's atoms, and its marks are the means around their 10% and 90% points. Its count includes its share of the bonds, so a formally empty shell has one too.", "What a shell has below the lowest energy that is counted, as in the 2s bands of N, O and F, is left out, so its count can be short.", "Energies are from the valence-band top, and states are counted down to −12 eV, or −17 for Bi 6s. A shell may have gaps between its marks, so its centre is a mean and needn't be a level. Weight in a distant band can pull a mark far out, and the centre too.", "The U lowers the filled states of the shell that it acts on and raises the empty ones, so these figures depend on its size.", "The shares of the highest filled and the lowest empty state are means over any states that are degenerate with them. Those within 0.3 eV can differ, since a flatter band nearby can outweigh that state.", "The rest of the states lies in shells that aren't named, such as most elements' outer s, or in no orbital, as between the atoms. Most metals' empty p shells aren't projected on, so their neighbours' counts and shares take in part of that weight.", "The empty d shell of Sr is projected on for the shares, and not for the counts.", "The d shell of Sr is wide enough to take in part of the neighbours' states, so its weight in the filled states can be too high.", "These states are calculated without spin–orbit coupling, which would split Bi 6p.", "The remaining notes are on the crystal's structure and ground state.", "In our tests on oxides, the gap in r²SCAN with a U missed measured ones by 0.5 eV on average, and was about as often too wide as too narrow.", "r²SCAN+U can choose the wrong magnetic order, or give one to a crystal that really has none."], "caution": "The crystal's structure or ground state is in some doubt; see the notes after the results.", "structure": {"cell": {"a": 5.676, "c": 8.215}, "sites": [["Sr", "4d", 0, 0.5, 0.25], ["Bi", "2a", 0, 0, 0], ["Fe", "2b", 0, 0, 0.5], ["O", "4e", 0, 0, 0.255], ["O", "8h", 0.2039, 0.3076, 0]], "relaxed_in": "r²SCAN+U (U = 2.5 eV on Fe)", "starting_structure": "a calculated one from the Alexandria database"}, "values": {"filled_shells": {"Bi 6s": {"electrons_per_atom": 1.0, "centre_eV": -9.53, "lower_mark_eV": -9.9, "upper_mark_eV": -6.2}, "Bi 6p": {"electrons_per_atom": 1.1, "centre_eV": -4.66, "lower_mark_eV": -6.2, "upper_mark_eV": -2.3}, "Fe 3d": {"electrons_per_atom": 5.6, "centre_eV": -5.95, "lower_mark_eV": -7.0, "upper_mark_eV": -2.2}, "O 2p": {"electrons_per_atom": 5.2, "centre_eV": -2.45, "lower_mark_eV": -5.3, "upper_mark_eV": -1.1}}, "shares_within_0.3_eV_of_the_valence_band_top_percent": {"O 2p": 78, "Fe 3d": 17, "Sr 4d": 1, "Bi 6p": 1, "the rest": 4}, "shares_within_0.3_eV_of_the_conduction_band_bottom_percent": {"O 2p": 38, "Fe 3d": 26, "Bi 6s": 23, "Sr 4d": 1, "the rest": 12}, "shares_of_the_highest_filled_state_percent": {"O 2p": 79, "Fe 3d": 17, "Sr 4d": 1, "the rest": 3}, "shares_of_the_lowest_empty_state_percent": {"Fe 3d": 39, "O 2p": 33, "Bi 6s": 22, "the rest": 6}}, "ground_state": {"method": "r²SCAN+U", "program": "our DFT code", "energy_above_hull_meV_per_atom": 6, "magnetic_order": "antiferromagnetic"}, "notes_on_the_results": {"notes": ["The remaining notes are on the crystal's structure and ground state.", "The crystal lies 6 meV per atom above another structure of this formula, one from Alexandria in space group P2_1/c.", "In rougher runs, whose k-points may differ, another magnetic order has nearly the lowest one's energy, and a gap in r²SCAN+U that is about 0.4 eV wider."]}, "run_times": {"this_property": ["Our DFT code, r²SCAN+U single point with density of states, 2 runs (20 atoms, 75 k-points, 700-point k-mesh for the density of states, spin-polarised): 42 to 63 s each on 16 vCPUs (AMD EPYC).", "Of these, the runs added for the analysis of the shells (methods run: r²SCAN+U) used 11 vCPU-minutes.", "Of these, the runs added for the analysis of the band edges (methods run: r²SCAN+U) used 17 vCPU-minutes.", "A calculation may also rest on runs that weren't added for it."]}}